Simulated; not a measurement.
{"material": "amorphous Ca₄₀Si₃₈Al₂₂ oxynitride with 33% N", "nominal_atomic_percent": {"Al": 9.65, "Ca": 17.55, "N": 18.52, "O": 37.6, "Si": 16.67}, "how_its_cells_were_made": "The learned potential PET-MAD-S 1.6 cooled 6 melts of about 99 atoms (starting temperature 3700 to 4300 K) at 81 to 95 K/ps, with its pressure corrected to DFT's, to 45% of their starting temperature, and then to 300 K in a few ps. VASP, in r²SCAN+rVV10 without spin, then relaxed each glass's atoms and volume at 0 K. Springs kept the hot anions from pairing. So fast a quench leaves more disorder than a real glass has, and the composition may really crystallise or unmix.", "cell": "Number 2 of 6. One cell's values scatter about the glass's.", "atoms_in_the_cell": {"Al": 9, "Ca": 18, "N": 19, "O": 37, "Si": 17}, "structure": {"method": "A learned potential's quench, last relaxed in r²SCAN+rVV10 by our DFT code.", "cubic_cell_side_angstrom": 10.826, "positions_angstrom": {"Al": [[4.47, 2.9, 0.86], [4.6, 4.69, 6.67], [7.49, 7.14, 0.16], [10.15, 5.82, 0.06], [0.93, 5.87, 3.0], [3.8, 8.72, 9.76], [8.87, 6.61, 8.17], [1.44, 8.55, 3.95], [2.25, 4.85, 5.7]], "Ca": [[4.63, 4.42, 3.41], [9.39, 8.09, 2.19], [8.02, 3.71, 1.23], [2.15, 6.92, 8.09], [5.13, 10.8, 6.67], [9.52, 9.09, 5.44], [8.28, 1.12, 6.76], [10.08, 9.09, 9.75], [0.08, 1.08, 1.14], [9.52, 3.94, 6.08], [3.37, 0.02, 3.87], [5.64, 3.05, 8.94], [5.1, 8.49, 2.32], [1.77, 9.81, 6.82], [2.61, 0.85, 9.15], [7.16, 10.7, 10.65], [1.0, 3.91, 8.65], [6.88, 6.62, 5.1]], "N": [[0.64, 5.22, 6.37], [3.05, 3.49, 7.07], [4.78, 0.29, 2.13], [0.62, 6.36, 1.27], [4.53, 7.01, 9.5], [7.92, 2.66, 4.87], [7.22, 0.42, 3.36], [1.32, 1.43, 3.19], [2.12, 8.18, 10.52], [4.51, 1.57, 10.43], [5.81, 4.43, 5.36], [5.11, 1.92, 4.42], [3.52, 6.11, 6.28], [9.69, 2.42, 8.11], [7.79, 8.43, 3.85], [0.14, 7.21, 4.14], [9.64, 0.59, 4.67], [7.35, 6.8, 9.23], [2.45, 10.78, 0.47]], "O": [[3.41, 6.28, 1.09], [4.9, 6.83, 3.91], [8.11, 8.76, 0.41], [1.91, 5.52, 9.83], [4.91, 4.43, 0.03], [3.44, 9.58, 8.28], [3.1, 3.23, 2.01], [5.93, 2.75, 1.98], [3.14, 0.79, 6.18], [2.32, 8.86, 2.44], [8.65, 6.06, 1.0], [5.95, 6.71, 0.99], [6.14, 7.79, 7.18], [0.31, 10.77, 8.24], [8.76, 8.56, 7.74], [8.73, 4.79, 8.04], [7.34, 9.93, 6.04], [5.31, 9.66, 4.5], [0.12, 9.53, 1.14], [9.41, 0.5, 10.11], [2.63, 3.33, 4.6], [4.86, 9.61, 0.04], [0.94, 1.85, 5.84], [5.6, 5.14, 8.02], [6.21, 2.08, 6.91], [0.52, 7.95, 6.71], [6.7, 10.21, 8.45], [2.88, 8.38, 4.96], [10.17, 6.8, 9.4], [1.01, 10.11, 4.7], [0.71, 4.13, 3.05], [2.51, 5.87, 3.96], [9.92, 4.14, 10.32], [9.09, 2.08, 2.32], [7.61, 3.05, 9.91], [0.83, 1.95, 9.84], [9.15, 6.54, 6.2]], "Si": [[1.73, 9.33, 0.94], [8.9, 3.58, 9.11], [10.8, 6.67, 5.84], [0.44, 0.87, 4.53], [4.12, 0.21, 0.6], [3.58, 6.92, 4.82], [10.43, 1.2, 9.04], [5.77, 1.34, 2.99], [5.88, 6.67, 8.5], [1.97, 6.55, 0.27], [4.71, 6.06, 0.12], [7.23, 9.03, 7.52], [2.56, 2.28, 6.0], [6.26, 2.8, 5.36], [1.87, 3.0, 3.08], [6.91, 9.78, 4.28], [8.53, 1.5, 3.75]]}}, "density": {"method": "The volume that VASP's r²SCAN+rVV10 gave after the learned potential's quench.", "known_error": "It was 4% from the measured density (root mean square) in 45 oxide glasses and dense films.", "g_per_cm3": 3.01}, "thermal_conductivity": {"method": "Calculated by the harmonic theory of Allen and Feldman, in r²SCAN+rVV10 without spin, by our plane-wave PAW DFT code. That relaxed the cell's atoms again at its volume, to 0.003 eV/Å, and found its force constants by perturbation theory, at 500 eV and Γ. They were interpolated to 4×4×4 wavevectors, with the long-ranged forces of the Born charges. A mode's diffusivity sums its couplings to the others by the heat flux, and we gave that sum's delta function a Gaussian's standard deviation of 1.3 meV, which is four spacings of the lower half of the modes. The modes have Bose–Einstein statistics, and the structure is frozen at every temperature. Anharmonicity, the long free paths of sound waves, any electrons' heat and a film's interfaces are left out.", "known_error": "It usually reads low, and it failed its check on films. For about 55 bulk oxide glasses at room temperature, it gave a median 0.8 of the measured value, and 0.65 to 1.1 for eight in ten. About a quarter of those were measured as diffusivities, which we multiplied by our own heat capacities. For 19 oxide and nitride films the median was 0.8 too, but that range was 0.5 to 1.6, and it predicted the changes between one laboratory's films no better than assuming none. In–Zn and In–Ga–Zn oxides read 0.45 to 0.75, and no oxide of Hf or Zr could be checked. Other temperatures are nearly unchecked, and the cold values can be much lower still, as Si₃N₄'s was at 100 K.", "at_300_k_w_per_m_k": 0.941, "along_x_y_and_z_at_300_k_w_per_m_k": [0.976, 1.03, 0.822], "by_temperature_w_per_m_k": {"100 K": 0.457, "150 K": 0.654, "200 K": 0.786, "250 K": 0.876, "300 K": 0.941, "400 K": 1.02, "500 K": 1.07, "600 K": 1.1}}, "dielectric_response": {"method": "Perturbation theory in r²SCAN+rVV10 by our DFT code, on a shifted 2×2×2 mesh, with the ions' part from the harmonic modes at Γ. One soft mode can dominate that part in a cell.", "known_error": "These weren't themselves checked against measurements. In 356 oxide cells both constants were a median 2% above those of a method in VASP, whose static constant erred by about 25% against measured oxides. That one was 1.6 to 1.8 times too high for five of nine films with much La or Zr, and only 0.4 to 0.6 of the four highest measured constants, those of Nb₂O₅, SrTa₂O₆, LaLuO₃ and a bismuth borate.", "electronic_dielectric_constant": 3.29, "static_dielectric_constant": 11.3, "mean_born_charges_e": {"Al": 2.62, "Ca": 2.39, "N": -2.29, "O": -1.98, "Si": 2.95}}, "run_times": ["r²SCAN+rVV10 relaxation, perturbation theory with a field and Allen–Feldman sums in our DFT code (100 atoms): 444 s on 16 vCPUs (AMD EPYC)."]}